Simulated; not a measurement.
{"formula": "NbPd2", "space_group": "Immm", "property": "orbital make-up of the electronic states", "method": {"name": "r²SCAN, with Löwdin's projections of the states", "program": "our DFT code", "known_error": "In our tests on 61 crystals, our DFT code and VASP agreed within 0.05 eV on a centre and 1 point on a share nine times in ten, but another choice of orbitals often changes a share by 10 to 60% of itself, and typically moves a centre by 0.1 eV, or by 0.3 for an early metal's d and 0.7 for a metal's p."}, "notes": ["Our DFT code projects the states on free atoms' orbitals, made orthogonal by Löwdin's method, and our own script averages over energy, so counts and shares are approximate.", "A shell's centre is the mean energy of the middle 80% of its filled states, over all its element's atoms, and its marks are the means around their 10% and 90% points. Its count includes its share of the bonds, so a formally empty shell has one too.", "Energies are from the Fermi level, and states are counted down to −12 eV, or −17 for Nb 4d. A shell may have gaps between its marks, so its centre is a mean and needn't be a level. Weight in a distant band can pull a mark far out, and the centre too.", "Densities of states are of both spins, and are converged to about 5%, except beside narrow peaks and in dips. Those at the Fermi level are averaged over about 0.1 eV, so beside a steep edge they take in its tail.", "The rest of the states lies in shells that aren't named, such as most elements' outer s, or in no orbital, as between the atoms. Most metals' empty p shells aren't projected on, so their neighbours' counts and shares take in part of that weight."], "structure": {"cell": {"a": 2.827, "b": 3.93, "c": 8.41}, "sites": [["Nb", "2a", 0, 0, 0], ["Pd", "4i", 0, 0, 0.3336]], "relaxed_in": "r²SCAN", "starting_structure": "a calculated one from the Materials Project"}, "values": {"filled_shells": {"Nb 4d": {"electrons_per_atom": 4.1, "centre_eV": -2.51, "lower_mark_eV": -5.2, "upper_mark_eV": -0.4}, "Pd 4d": {"electrons_per_atom": 9.2, "centre_eV": -3.44, "lower_mark_eV": -5.2, "upper_mark_eV": -1.6}}, "states_at_the_fermi_level_per_eV_per_atom": 0.58, "mean_states_per_eV_per_atom_in_ranges_from_the_fermi_level": {"−1.5 to 0 eV": 0.79, "−0.3 to 0 eV": 0.65, "0 to 0.3 eV": 0.56, "0 to 1.5 eV": 0.52}, "shares_at_the_fermi_level_percent": {"Nb 4d": 56, "Pd 4d": 29, "the rest": 16}, "states_at_the_fermi_level_per_eV_per_atom_of_its_element": {"Nb 4d": 0.97, "Pd 4d": 0.25}}, "ground_state": {"method": "r²SCAN", "program": "our DFT code", "energy_above_hull_meV_per_atom": 0, "magnetic_order": "none"}, "notes_on_the_results": {"notes": ["Within 1.5 eV of the Fermi level the density of states, per eV and atom and averaged over about 0.1 eV, is highest (1.29) at −1.35 eV. Within 1.5 eV of the Fermi level it is lowest (0.36) at +1.25 eV."]}, "run_times": {"this_property": ["Our DFT code, r²SCAN single point with density of states (3 atoms, 13×13×13 k-mesh, 24×24×24 k-mesh for the density of states): 12 s on 16 vCPUs (AMD EPYC)."]}}